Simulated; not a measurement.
{"formula": "MgV2O6", "space_group": "Pbcn", "property": "point defect", "of": {"defect": "V vacancy"}, "method": {"name": "HSE06 supercell at one k-point, with the atoms held where r²SCAN left them after a search in PBEsol, and corrected for its size", "program": "VASP 6.6.1, with our DFT code for the band gap and the permittivities, and pydefect 0.10.1 for the correction", "known_error": "This sort of defect wasn't checked systematically, but donors' levels deeper than 0.1 eV were 0.3 eV from measured ones on average, and anion vacancies' 0.5 eV."}, "notes": ["Charges from +1 to −5 were calculated, in a supercell of 144 atoms whose images lie 11.1 Å apart. There, at one mean-value k-point, away from Γ, VASP relaxed 67 defect structures with PBEsol, and then, with r²SCAN, the best at each charge that the defect held. A relaxation stops, often at its first step in the second functional, once it is predicted to gain under 4 meV more in the first or 8 meV in the second, and that gain is counted. One that runs out of steps may have up to 50 meV left. The size correction (after Kumagai and Oba) uses a static permittivity of 17 to 29 by axis.", "Only the nearest neighbours are listed, so longer bonds may be left out.", "The remaining notes are on the crystal's structure and ground state.", "A real form can lie above another if it is made at high pressure or temperature. DFT can also misrank two forms, as r²SCAN puts rutile above anatase, and hcp Co above bcc.", "In our tests on thirteen oxides of pentavalent V, the gap in r²SCAN was from 13% narrower than the measured one to 30% wider, and more often wider."], "caution": "Some of these results are doubtful; see the notes after them.", "structure": {"cell": {"a": 13.548, "b": 5.57, "c": 4.8}, "sites": [["Mg", "4c", 0, 0.1825, 0.25], ["V", "8d", 0.1624, 0.3154, 0.7452], ["O", "8d", 0.0837, 0.1219, 0.6022], ["O", "8d", 0.0986, 0.401, 0.0476], ["O", "8d", 0.2464, 0.3617, 0.4021]], "relaxed_in": "r²SCAN", "starting_structure": "a calculated one from the Materials Project"}, "values": {"host_band_gap_eV": 3.56, "stable_charges": null, "transition_levels": [{"charges": "+1/0", "above_valence_band_eV": 0.48, "below_conduction_band_eV": 3.09}, {"charges": "0/-1", "above_valence_band_eV": 2.24, "below_conduction_band_eV": 1.32}, {"charges": "-1/-2", "above_valence_band_eV": 2.37, "below_conduction_band_eV": 1.19}, {"charges": "-2/-4", "above_valence_band_eV": null, "below_conduction_band_eV": null}]}, "ground_state": {"method": "r²SCAN", "program": "our DFT code", "energy_above_hull_meV_per_atom": 21, "magnetic_order": "none"}, "notes_on_the_results": {"notes": ["VASP then ran HSE06 on seven of the defect's structures and on the perfect cell, with the atoms held. Those are the states that were stable in r²SCAN or might become so, and the hybrid hasn't tested any other charge. The valence-band top is the perfect cell's highest level, moved by r²SCAN's step from its k-point to the true top, and the gap of 3.6 eV is HSE06's by our DFT code.", "The study in r²SCAN has these doubts. The closed shell at a charge of −3 came out unstable beside a stable open one, from whose structure it wasn't started. So a lower form or spin of it may have been missed, and its energy and levels aren't settled. With the Fermi level at the conduction-band bottom, Mg on V's site and a distant vacancy of Mg together cost 3.0 eV less, so there this vacancy may turn into such a pair. The hybrid ran only on its structures, so a level beside a charge of −3 isn't settled here either.", "As the Fermi level rises through the gap, the defect's charge seems to go from +1 to 0, then −1, then −2, then −4. (+1/0) lies 0.48 eV above the valence-band top and 3.09 eV below the conduction-band bottom. (0/−1) lies 2.24 eV above the valence-band top and 1.32 eV below the conduction-band bottom. (−1/−2) lies 2.37 eV above the valence-band top and 1.19 eV below the conduction-band bottom. (−2/−4) isn't settled, and came out 2.76 eV above the valence-band top and 0.80 eV below the conduction-band bottom. It takes more than one electron at once (negative U), and there the charge −3 lies 0.31 eV higher.", "Counting from the valence-band top, the study from r²SCAN's energies, in the same gap, has (+1/0) at 0.82 eV; (0/−1) at 2.09 eV; (−1/−2) at 2.30 eV; (−2/−4) at 2.61 eV. Not all of that study's levels are settled.", "At a charge of −4, with one unpaired electron and 87% of the atoms' spin on one O, its 4 nearest O (at first 1.66 to 2.02 Å away) move about 0.2 Å outwards. At a charge of −2, with one unpaired electron and 88% of the atoms' spin on two O, one O atom nearby moves 1.3 Å, and then has 1 O at 1.33 Å. At a charge of −1, one O atom nearby moves 1.8 Å, into the empty site, and then has 2 O at 1.42 to 1.48 Å. At a charge of 0, with one unpaired electron and 82% of the atoms' spin on two O, one O atom nearby moves 1.7 Å, into the empty site, and then has 2 O at 1.32 to 1.38 Å. At a charge of +1, one O atom nearby moves 2.1 Å, into the empty site, and then has 2 O at 1.31 Å.", "At a charge of −2, HSE06 leaves a force of 1.4 eV/Å, net of any in the perfect cell, on an atom, so that state might gain up to some tenths of an eV by relaxing.", "At a charge of −3 or above, the vacancy's holes can bond the anions around it in many ways. So further starting structures brought those anions together, or moved one towards the empty site. The most promising new structures, if any, were also relaxed in r²SCAN, and count where it finds them clearly lower. A still lower one isn't ruled out. Not every starting structure settled in the search for a distortion that traps a hole at a charge of −5, so a lower state at a charge of −4 may have been missed.", "The charge −1 is stable by only 0.06 eV, which is within this method's error, so it may not be stable at all. In such a compound of V, HSE06's gap may be too wide as well as too narrow, and the levels' depths err with it.", "The remaining notes are on the crystal's structure and ground state.", "The crystal lies 21 meV per atom above another structure of this formula, one built by analogy with a form of NiV₂O₆, in space group C2/c.", "Another structure of this formula, a measured one (COD 1522587) in space group C2/m, lies 8 meV per atom below the crystal."]}, "run_times": {"this_property": ["Our DFT code, r²SCAN single point (36 atoms, 24 k-points): 20 s on 4 vCPUs (AMD EPYC).", "Our DFT code, HSE06 single point with band energies (36 atoms, 24 k-points, bands at 2 k-points): 2.7 min on 16 vCPUs (AMD EPYC).", "Our DFT code, r²SCAN single point with band energies (36 atoms, 64 k-points, bands at 4 k-points): 12 s on 16 vCPUs (AMD EPYC).", "Our DFT code, r²SCAN DFPT Γ-point phonons, permittivity and Born charges with their ground state (36 atoms, 40 k-points, further k-points of its own for the field's response): 2.1 min on 16 vCPUs (AMD EPYC).", "pydefect, finite-size charge corrections, 80 runs: 2 to 4 s each on 4 vCPUs, summing to 3.9 min.", "Its runs, timed or not, include those on the perfect crystal, and the semilocal search for the defect's structures."]}}